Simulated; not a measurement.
{"formula": "LiLaO2", "space_group": "P2_1/c", "property": "large polarons", "method": {"name": "r²SCAN, by Fröhlich's model and Feynman's solution of it, from the band masses, the Born charges and the vibrations at Γ", "program": "dft", "known_error": "In our tests on six simple semiconductors and halides, the electrons' coupling lay within 20% of the value that follows from measurements in five (listed by Devreese, arXiv:cond-mat/0004497) and was half of it in CuCl (whose measured phonon we took from memory), and holes, edges of d or f bands and compounds of Pb, Bi or Po weren't tested."}, "notes": ["Masses are in electron masses, at the polar phonons' energy from each band edge, and α is the Fröhlich coupling. The model leaves out short-range forces, which can trap a carrier whatever its α.", "Here k is in the reciprocal vectors of the cell that is given.", "The remaining notes are on the crystal's structure and ground state.", "The gap in r²SCAN is typically 20 to 30% too narrow, by our tests."], "values": {"electron_frohlich_coupling": 4.0, "electron_polaron_binding_meV": 285, "electron_polaron_mass_m_e": null, "hole_frohlich_coupling": 4.54, "hole_polaron_binding_meV": 326, "hole_polaron_mass_m_e": null, "mean_longitudinal_polar_phonon_meV": 67}, "structure": {"cell": {"a": 5.858, "b": 6.205, "c": 5.891, "beta": 101.9}, "sites": [["Li", "4e", 0.167, 0.1431, 0.1948], ["La", "4e", 0.298, 0.5709, 0.1988], ["O", "4e", 0.0748, 0.6293, 0.7979], ["O", "4e", 0.4072, 0.239, 0.9857]], "relaxed_in": "r²SCAN", "starting_structure": "a calculated one from the Materials Project"}, "ground_state": {"method": "r²SCAN", "program": "dft", "energy_above_hull_meV_per_atom": 10, "magnetic_order": "none"}, "notes_on_the_results": {"notes": ["ε∞ is 4.14 and ε₀ is 20.4, and 1/ε∞ − 1/ε₀, as a mean over directions, is 0.192. The longitudinal polar modes that screen most lie between 50 and 79 meV.", "Electrons, at the zone-boundary point k = (0.5, 0, 0): the conductivity mass is 2.0, and α uses ⟨√m⟩² = 2.1. Summed over the polar modes, α is 4.00, and with a mean phonon of 67 meV the length √(ħ/2mω) is 5.2 Å. The polaron is bound by 285 meV, and its mass is 6.7. With the band's anisotropy, the coupling adds to the polaron's mass, to first order, as α = 5.07 would in a round band. By direction and band, the masses run from about 0.83 to 6.7 or more, so one mass stands for them only roughly. So heavy a carrier, with so short a length, may really be a small polaron, which this model doesn't describe. The band is no ellipsoid, and by a rough estimate its warping could change the polaron's mass by over a fifth. So the polaron's mass counts as no value.", "Holes, at Γ: the conductivity mass is 2.4, and α uses ⟨√m⟩² = 2.8. Summed over the polar modes, α is 4.54, and with a mean phonon of 67 meV the length √(ħ/2mω) is 4.5 Å. The polaron is bound by 326 meV, and its mass is 12. With the band's anisotropy, the coupling adds to the polaron's mass, to first order, as α = 6.34 would in a round band. By direction and band, the masses run from about 0.72 to 14 or more, so one mass stands for them only roughly. The polaron's mass counts as no value, since at so strong a coupling it rises steeply with any error in α, and the carrier may trap itself. Many carriers would lie further from the edge than the band was followed, so the conductivity mass and the polaron's mass are rough.", "Each band within 0.12 eV of an edge is calculated out to 0.4 Å⁻¹ from it, and interpolated smoothly between the calculated directions. The conductivity mass is from the carriers' mean squared speed in those bands, by Boltzmann's weights. Their kT is set to two fifths of the phonons' energy, so that a parabolic band's current would be carried at that energy.", "For the coupling and the range of masses, a band is taken as a parabola in each direction, which understates α and the polaron's mass where it flattens further out. Where it doesn't reach the phonons' energy, the parabola is fitted where it comes nearest to that, and is rough. In the coupling, a split-off band counts by its Boltzmann factor at 300 K, or is left out if it's over 0.04 eV away and flat in some direction. A polaron's mass is the conductivity mass times the factor that Feynman's whole solution gives for the ellipsoid that best fits its band."]}, "run_times": {"this_property": ["r²SCAN DFPT Γ-point phonons, permittivity and Born charges with their ground state (16 atoms, 40 k-points, further k-points of its own for the field's response): 26 s on 16 vCPUs (AMD EPYC).", "r²SCAN single point with band energies, 2 runs (16 atoms, 40 k-points, bands at 105 k-points): 9 to 11 s each on 16 vCPUs (AMD EPYC).", "r²SCAN single point with band energies (16 atoms, 40 k-points, bands at 6 k-points): 9 s on 4 vCPUs (AMD EPYC).", "r²SCAN single point with band energies (16 atoms, 40 k-points, bands at 169 k-points): 20 s on 4 vCPUs (Intel Xeon).", "Together these used 14 vCPU-minutes."]}}